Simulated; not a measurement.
{"material": "TiCu₂Al on Ga₂AsSb(110)", "family": "metallic compounds on III–V and II–VI semiconductors", "design": {"semiconductor": "Ga2AsSb", "face": "(110)", "contact": "TiCu2Al"}, "name": "TiCu₂Al on Ga₂AsSb(110)", "semiconductor": "Ga2AsSb", "semiconductor_face": "(110)", "contact": "TiCu2Al", "contact_structure": "relaxed from COD 1541231", "contact_space_group": "Fm-3m", "spin": "none, so any magnetic order is left out", "terminating_element": null, "segregated_element": null, "method": "Periodic cells of alternating semiconductor and contact, each with two interfaces and its own orientation of the contact, which takes the strain. The learned potential PET-MAD chose each cell's endings and arrangement. Our DFT code then relaxed all but the semiconductor's middle in r²SCAN (PAW, 480 eV). A barrier joins r²SCAN's Fermi level to the bulk's HSE06 band edges through the electrostatic potential in that middle, with spin–orbit coupling in the valence edge. It and the interface energy are means of the cell's two interfaces. The interface energy is against the bulk semiconductor and the strained contact, whose strain energy is the learned potential's, at the chemical potentials given, which are in the middle of any range that is left free, and against the pure element for any added atoms. That with no reservoir has each cell at the potentials that favour it least, of those that the two crystals allow with the difference between the two mixed elements held as given. A relaxation has settled once its forces are under 0.12 eV/Å and the next step promises under 0.03 eV, or once they are under 0.35 eV/Å and two steps have gained under 0.03 eV.", "check_against_measurements": {"summary": "This method failed its comparison with measurements on such contacts. Against 47 published barriers of cleanly laid contacts on III–V crystals, nearly all pure metals and two on an antimony-covered face, it was 0.30 eV off (root mean square), and 0.19 eV too low on average. The difference between two contacts on one crystal was 0.22 eV off, which is worse than the 0.17 eV of predicting none, though the difference between two semiconductors under one metal did beat that. These compounds, the ordered alloys and interface energies are unchecked. So these values are this method's, and aren't known to be a real contact's.", "properties": {}}, "notes": ["arsenic's chemical potential is against its layers as r²SCAN relaxed them, which lie much further apart than in grey arsenic", "every interface is clean and at 0 K; the search lets the outer 3 to 4 Å of each crystal mix, which for a reactive metal can take up most or all of the contact, as that may be only 11 Å thick", "the search is short and can miss the lowest arrangement, and the barriers have no image lowering or band bending", "the k-mesh is shifted to leave out the zone's centre, so states at a band's very edge aren't sampled; a negative barrier means that the Fermi level lies in the band, and its size is rough", "VASP supplied the band edges' small steps from the k-mesh to the true extrema, and the spin–orbit shift", "the two mixed elements' chemical potentials differ as the energies of formation of GaAs and GaSb do, or as nearly as the contact allows", "Ga₂AsSb is an ordered crystal, which stands for the alloy with equal parts", "a parent compound's calculated gap is 0.2 to 0.4 eV too narrow, so this crystal's is probably narrower than the real alloy's"], "caution": "Some of these results are doubtful; see the notes after them.", "electron_barrier_eV": -0.15, "hole_barrier_eV": 0.56, "hse06_band_gap_eV": 0.41, "interface_energy_J_per_m2": 0.47, "interface_energy_with_no_reservoir_J_per_m2": 1.13, "values_are": "means over the cells", "cells_without_a_result": 0, "barrier_standard_error_eV": 0.14, "barrier_standard_error_is": "from the 0.14 eV by which such a contact's cells usually scatter", "chemical_potentials_against_the_elements_eV": {"Ga": -0.2, "As": -0.63, "Sb": -0.2, "Ti": -0.46, "Cu": -0.23, "Al": -0.46}, "cells": [{"contact_face": "(110)", "contact_strains_percent": [-1.3, -1.3], "area_angstrom2": 49.3, "formula": "Al11As12Cu25Ga25Sb12Ti16", "electron_barrier_eV": -0.15, "hole_barrier_eV": 0.56, "interface_energy_J_per_m2": 0.47, "rough_electron_barriers_at_the_semiconductors_upper_and_lower_faces_from_the_field_in_its_middle_eV": [-0.08, -0.21], "k_mesh": [4, 4, 1], "largest_force_eV_per_angstrom": 0.074, "relaxation_settled": true, "thickest_mixed_layer_angstrom": 1.7, "contact_atoms": 52, "contact_atoms_over_3.6_angstrom_from_the_semiconductors": 30, "structure_from_the_learned_potential": {"lattice_angstrom": [[4.176, 5.905, 0.0], [-4.176, 5.905, 0.0], [-2.095, -2.861, 39.526]], "species": ["Ti", "Cu", "Al", "Cu", "Cu", "Al", "Cu", "Ti", "Al", "Ga", "Cu", "Cu", "Cu", "Ti", "Ti", "Sb", "Sb", "Ga", "Ga", "As", "As", "Ga", "Ga", "Ga", "Ga", "Sb", "Sb", "As", "Ga", "As", "Ga", "Ga", "Sb", "Ga", "Sb", "As", "Ga", "As", "Ga", "Ga", "Sb", "Ga", "Sb", "As", "Ga", "As", "Ga", "Ga", "Sb", "Ga", "Sb", "As", "As", "Ga", "Ga", "Ga", "Ga", "Sb", "Sb", "As", "As", "Ti", "Ti", "Ti", "Ti", "Ga", "Ga", "Cu", "Cu", "Ti", "Ti", "Cu", "Cu", "Al", "Al", "Cu", "Cu", "Ti", "Ti", "Cu", "Cu", "Cu", "Cu", "Al", "Al", "Ti", "Ti", "Cu", "Cu", "Cu", "Cu", "Al", "Al", "Ti", "Ti", "Cu", "Cu", "Cu", "Cu", "Al", "Al"], "cartesian_positions_angstrom": [[2.108, 4.241, -15.859], [0.023, 5.783, -15.811], [2.105, 7.201, -15.802], [0.012, 11.679, -15.79], [-0.015, 2.722, -15.752], [-2.073, 7.217, -15.769], [0.053, 8.632, -15.752], [-2.071, 4.356, -15.728], [0.074, 10.151, -13.73], [-0.074, 4.272, -13.728], [2.094, 8.695, -13.776], [2.104, 5.593, -13.787], [-2.085, 8.827, -13.767], [-0.072, 7.107, -13.599], [0.087, 1.206, -13.584], [2.094, 7.409, -11.579], [-2.074, 7.503, -11.581], [-0.028, 5.575, -11.49], [0.052, 11.49, -11.48], [-0.003, 4.414, -9.36], [0.015, 10.327, -9.35], [-2.079, 8.975, -9.411], [2.092, 8.946, -9.411], [-0.005, 5.819, -7.278], [0.01, 11.728, -7.273], [-2.084, 7.393, -7.325], [2.09, 7.374, -7.322], [0.0, 10.334, -5.22], [2.088, 3.055, -5.22], [0.0, 4.429, -5.22], [-2.088, 3.055, -5.22], [0.0, 11.708, -3.132], [-2.088, 7.381, -3.132], [0.0, 5.803, -3.132], [2.088, 7.381, -3.132], [0.0, 10.334, -1.044], [2.088, 3.055, -1.044], [0.0, 4.429, -1.044], [-2.088, 3.055, -1.044], [0.0, 11.708, 1.044], [-2.088, 7.381, 1.044], [0.0, 5.803, 1.044], [2.088, 7.381, 1.044], [0.0, 10.334, 3.132], [2.088, 3.055, 3.132], [0.0, 4.429, 3.132], [-2.088, 3.055, 3.132], [0.0, 11.708, 5.22], [-2.088, 7.381, 5.22], [0.0, 5.803, 5.22], [2.088, 7.381, 5.22], [-0.001, 4.39, 7.268], [-0.001, 10.296, 7.268], [2.087, 8.921, 7.343], [-2.088, 8.921, 7.343], [-0.0, 11.607, 9.322], [-0.001, 5.696, 9.326], [2.084, 7.458, 9.54], [-2.086, 7.459, 9.54], [-0.006, 4.292, 11.375], [-0.007, 10.208, 11.376], [-0.0, 1.748, 11.5], [0.001, 7.67, 11.506], [-2.092, 4.086, 13.038], [2.084, 4.089, 13.039], [-2.087, 7.293, 13.214], [2.089, 7.291, 13.215], [-0.001, 5.768, 13.246], [0.002, 11.674, 13.253], [0.004, 7.374, 15.133], [0.004, 1.471, 15.135], [-2.084, 5.751, 15.212], [2.095, 5.752, 15.215], [0.004, 4.335, 15.264], [0.004, 10.237, 15.266], [-2.084, 8.82, 15.327], [2.092, 8.819, 15.328], [-2.08, 4.375, 17.397], [2.093, 4.375, 17.399], [0.007, 8.745, 17.346], [0.007, 2.849, 17.344], [0.005, 11.79, 17.312], [0.005, 5.886, 17.312], [-2.083, 7.302, 17.353], [2.094, 7.302, 17.354], [0.006, 7.308, 19.488], [0.007, 1.42, 19.477], [-2.089, 5.85, 19.503], [2.104, 5.849, 19.507], [-2.079, 8.787, 19.506], [2.091, 8.785, 19.505], [0.007, 10.263, 19.463], [0.007, 4.373, 19.482], [-2.077, 4.373, 21.607], [2.093, 4.372, 21.614], [0.009, 8.787, 21.604], [0.008, 2.886, 21.598], [0.008, 11.729, 21.566], [0.007, 5.874, 21.65], [-2.076, 7.314, 21.634], [2.093, 7.312, 21.635]]}, "structure_relaxed_in_r2scan": {"lattice_angstrom": [[4.176, 5.905, 0.0], [-4.176, 5.905, 0.0], [-2.1, -2.861, 39.568]], "species": ["Ti", "Cu", "Al", "Cu", "Cu", "Al", "Cu", "Ti", "Al", "Ga", "Cu", "Cu", "Cu", "Ti", "Ti", "Sb", "Sb", "Ga", "Ga", "As", "As", "Ga", "Ga", "Ga", "Ga", "Sb", "Sb", "As", "Ga", "As", "Ga", "Ga", "Sb", "Ga", "Sb", "As", "Ga", "As", "Ga", "Ga", "Sb", "Ga", "Sb", "As", "Ga", "As", "Ga", "Ga", "Sb", "Ga", "Sb", "As", "As", "Ga", "Ga", "Ga", "Ga", "Sb", "Sb", "As", "As", "Ti", "Ti", "Ti", "Ti", "Ga", "Ga", "Cu", "Cu", "Ti", "Ti", "Cu", "Cu", "Al", "Al", "Cu", "Cu", "Ti", "Ti", "Cu", "Cu", "Cu", "Cu", "Al", "Al", "Ti", "Ti", "Cu", "Cu", "Cu", "Cu", "Al", "Al", "Ti", "Ti", "Cu", "Cu", "Cu", "Cu", "Al", "Al"], "cartesian_positions_angstrom": [[2.104, 4.239, -15.816], [0.023, 5.783, -15.822], [2.106, 7.188, -15.778], [0.016, 11.675, -15.801], [-0.014, 2.705, -15.788], [-2.072, 7.211, -15.771], [0.057, 8.62, -15.785], [-2.066, 4.336, -15.724], [0.072, 10.142, -13.724], [-0.075, 4.252, -13.737], [2.09, 8.705, -13.741], [2.095, 5.554, -13.707], [-2.085, 8.798, -13.718], [-0.052, 7.123, -13.618], [0.059, 1.219, -13.605], [2.086, 7.427, -11.557], [-2.076, 7.467, -11.553], [-0.024, 5.593, -11.487], [0.036, 11.522, -11.468], [0.006, 4.417, -9.348], [0.004, 10.334, -9.338], [-2.078, 8.974, -9.409], [2.088, 8.969, -9.412], [0.002, 5.817, -7.282], [0.003, 11.727, -7.275], [-2.084, 7.395, -7.32], [2.089, 7.393, -7.32], [0.0, 10.334, -5.22], [2.088, 3.055, -5.22], [0.0, 4.429, -5.22], [-2.088, 3.055, -5.22], [0.0, 11.708, -3.132], [-2.088, 7.381, -3.132], [0.0, 5.803, -3.132], [2.088, 7.381, -3.132], [0.0, 10.334, -1.044], [2.088, 3.055, -1.044], [0.0, 4.429, -1.044], [-2.088, 3.055, -1.044], [0.0, 11.708, 1.044], [-2.088, 7.381, 1.044], [0.0, 5.803, 1.044], [2.088, 7.381, 1.044], [0.0, 10.334, 3.132], [2.088, 3.055, 3.132], [0.0, 4.429, 3.132], [-2.088, 3.055, 3.132], [0.0, 11.708, 5.22], [-2.088, 7.381, 5.22], [0.0, 5.803, 5.22], [2.088, 7.381, 5.22], [0.0, 4.4, 7.253], [0.0, 10.307, 7.254], [2.087, 8.93, 7.345], [-2.087, 8.93, 7.345], [0.001, 11.633, 9.311], [0.0, 5.722, 9.312], [2.085, 7.458, 9.519], [-2.084, 7.459, 9.52], [0.002, 4.31, 11.352], [0.001, 10.223, 11.354], [0.0, 1.767, 11.503], [0.001, 7.681, 11.506], [-2.087, 4.06, 12.994], [2.089, 4.061, 12.994], [-2.086, 7.286, 13.21], [2.09, 7.286, 13.21], [0.001, 5.769, 13.22], [0.002, 11.675, 13.225], [0.003, 7.375, 15.113], [0.003, 1.47, 15.118], [-2.086, 5.729, 15.193], [2.092, 5.73, 15.194], [0.003, 4.329, 15.238], [0.003, 10.233, 15.239], [-2.084, 8.834, 15.304], [2.09, 8.834, 15.304], [-2.078, 4.358, 17.406], [2.088, 4.358, 17.406], [0.005, 8.737, 17.332], [0.005, 2.832, 17.333], [0.005, 11.781, 17.292], [0.005, 5.88, 17.291], [-2.083, 7.294, 17.334], [2.093, 7.294, 17.334], [0.006, 7.298, 19.491], [0.007, 1.401, 19.493], [-2.085, 5.83, 19.514], [2.098, 5.828, 19.517], [-2.077, 8.785, 19.506], [2.09, 8.783, 19.506], [0.006, 10.258, 19.477], [0.006, 4.362, 19.496], [-2.082, 4.359, 21.619], [2.094, 4.356, 21.623], [0.006, 8.758, 21.636], [0.006, 2.858, 21.642], [0.006, 11.746, 21.616], [0.006, 5.874, 21.678], [-2.077, 7.309, 21.658], [2.09, 7.307, 21.655]]}}], "notes_on_the_results": {"notes": ["at electron barriers under 0.19 eV the Fermi level is inside r²SCAN's own conduction band, whose electrons may hold the barrier up", "in its cell the two crystals have mixed, so the interface isn't abrupt: the barrier there is that of the mixed layer found, and not of the contact's own crystal and face, and the interface energy includes the heat of that reaction, as far as this thin cell and short search let it go", "the search could add or remove atoms at the chemical potentials given, as if from a reservoir, and the interface energy includes what that gained; had the two crystals been their only source, with pure elements left over or the alloy's proportions shifted, the same cells would give 1.13 J/m², or less if those elements reacted in turn"]}, "run_times": ["structure search with the learned potential PET-MAD, 3 runs (101 to 162 atoms): 462 to 752 s each on 16 vCPUs (AMD EPYC).", "r²SCAN relaxation in our DFT code (101 atoms): 74 s on 16 vCPUs (AMD EPYC).", "r²SCAN single point in our DFT code (101 atoms): 378 s on 16 vCPUs (AMD EPYC)."]}